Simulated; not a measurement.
{"formula": "SrMgSnSe4", "space_group": "Fdd2", "property": "relaxed structure and ground state", "method": {"name": "r²SCAN", "program": "VASP 6.6.1", "in_general": "The crystal is relaxed with density functional theory in VASP, a plane-wave PAW code, using r²SCAN, a meta-GGA functional, with spin. DFT starts from a learned potential's guess (PET-MAD or PET-OMat) where that lies near the starting structure, and from the starting structure too where the guess goes far. A few collinear magnetic orders are tried wherever a moment survives, and the relaxation keeps the starting symmetry unless such an order lowers it. All this is at 0 K, for perfectly ordered crystals, without zero-point energy, spin–orbit coupling, a Hubbard U or long-range dispersion forces. VASP gives the energies, forces and stresses, and our own optimiser moves the atoms and the cell, with the stress corrected for the finite cutoff."}, "structure": {"cell": {"a": 21.964, "b": 22.115, "c": 13.481}, "sites": [["Sr", "8a", 0, 0, 0], ["Sr", "8a", 0, 0, 0.4961], ["Sr", "16b", 0.0019, 0.2472, 0.9976], ["Mg", "16b", 0.0733, 0.3745, 0.2829], ["Mg", "16b", 0.1121, 0.3764, 0.7502], ["Sn", "16b", 0.0698, 0.1252, 0.2071], ["Sn", "16b", 0.1147, 0.1246, 0.747], ["Se", "16b", 0.0313, 0.1233, 0.8748], ["Se", "16b", 0.0319, 0.3758, 0.6154], ["Se", "16b", 0.0384, 0.3742, 0.1024], ["Se", "16b", 0.0404, 0.1269, 0.3879], ["Se", "16b", 0.1232, 0.2138, 0.6285], ["Se", "16b", 0.1237, 0.0374, 0.6247], ["Se", "16b", 0.1241, 0.0357, 0.1286], ["Se", "16b", 0.1241, 0.2136, 0.1255]], "relaxed_in": "r²SCAN", "starting_structure": "a measured one from the Crystallography Open Database", "before_relaxation": {"space_group": "Fdd2", "cell": {"a": 21.76, "b": 21.858, "c": 13.406}, "sites": [["Sr", "8a", 0, 0, 0], ["Sr", "8a", 0, 0, 0.4958], ["Sr", "16b", 0.002, 0.2473, 0.9963], ["Mg", "16b", 0.0738, 0.3746, 0.2809], ["Mg", "16b", 0.1118, 0.3765, 0.7493], ["Sn", "16b", 0.0693, 0.1251, 0.2063], ["Sn", "16b", 0.1148, 0.1246, 0.7467], ["Se", "16b", 0.0317, 0.1232, 0.875], ["Se", "16b", 0.0323, 0.3758, 0.614], ["Se", "16b", 0.0377, 0.3743, 0.1014], ["Se", "16b", 0.0395, 0.1267, 0.3861], ["Se", "16b", 0.1225, 0.2146, 0.6289], ["Se", "16b", 0.1234, 0.037, 0.6249], ["Se", "16b", 0.1241, 0.0352, 0.1288], ["Se", "16b", 0.1236, 0.2144, 0.1262]]}}, "values": {"volume_Å3_per_atom": 29.23, "density_g_per_cm3": 4.43, "formation_energy_eV_per_atom": -1.291, "cohesive_energy_eV_per_atom": 3.7, "band_gap_eV": 2.41, "least_direct_gap_eV": 2.41, "magnetic_order": "none"}, "measured": ["Measured at an unlisted temperature: a = 21.760 Å, b = 21.858 Å and c = 13.406 Å (Assoud et al., Chemistry of Materials, 2004; COD 4000405). The relaxed volume is 2.7% larger. In the measured cell, the relaxed fractional coordinates put every atom within 0.03 Å of its measured place."], "notes_on_the_results": {"notes": ["Relaxed SrMgSnSe₄: space group Fdd2, 56 atoms in the primitive cell, 29.23 Å³ per atom, 4.43 g/cm³", "Neighbours: Sr1, Sr2 and Sr3 have 8 Se at 3.23 to 3.38 Å. Mg1 and Mg2 have 4 Se at 2.53 to 2.62 Å [MgSe₄, with angles of 97 to 127°]. Sn1 and Sn2 have 4 Se at 2.52 to 2.56 Å [SnSe₄, with angles of 100 to 122°]. Se1, Se2, Se3, Se4, Se5, Se6, Se7 and Se8 have 1 Sn at 2.52 to 2.56 Å, 1 Mg at 2.53 to 2.62 Å and 2 Sr at 3.23 to 3.38 Å. The shortest Mg–Sn distance is 3.32 Å.", "Formation energy: −1.291 eV per atom, from fcc Sr (space group Fm-3m, ferromagnetic in r²SCAN, unlike the real metal; the moments lower it by about 8 meV per atom), hcp Mg (space group P6_3/mmc), grey Sn (space group Fd-3m) and trigonal Se (space group P3_121).", "Magnetism: no moments survive from a start with parallel spins.", "Band gap (r²SCAN): 2.41 eV, direct, at Γ."]}, "run_times": {"this_calculation": ["The learned potential PET-MAD, first guess at the structure, which DFT may not use (56 atoms): 12 s on 4 vCPUs (Intel Xeon).", "VASP, r²SCAN single point, 2 runs (56 atoms): 27 min (4 k-points, spin-polarised, light settings) and 35 min (16 k-points) on 16 vCPUs.", "The learned potential PET-OMat, finite-difference Hessian to precondition DFT's relaxation (56 atoms): 14 s on 4 vCPUs (Intel Xeon).", "VASP, r²SCAN relaxation (56 atoms, 4 k-points, 3 steps): 48 min on 16 vCPUs (AMD EPYC).", "VASP, r²SCAN single point with band energies (56 atoms, 9 k-points, bands at 26 k-points): 99 min on 16 vCPUs (Intel Xeon).", "Together these used 56 vCPU-hours."]}}